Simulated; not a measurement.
{"formula": "MgMnV(PO4)2F2", "space_group": "P-1", "property": "magnetic ground state among collinear orders", "method": {"name": "r²SCAN", "program": "dft", "known_error": "On oxides and halides that come out as metals without a U in our tests, it told rightly whether a magnet has a net moment or is an antiferromagnet in 25 of 44, and gave moments to 32 of 38 that have no magnetic order. Its competing phases and elements may have used any of our builds. Put on one zero, their energies agreed within 0.13 meV per atom in nine of ten, but about one magnetic run in fifty ended in another state."}, "notes": ["The moments are spins alone, and a site's is that within a sphere whose radius is about 0.4 of its atom's shortest bond.", "Plain r²SCAN's moments in the antiferromagnetic metals that we tested were about right where the measured ones are large, but 1 to 2 μB too high where those are about 2 μB or less. Plain r²SCAN also gives moments, small or large, to many metals that have no magnetic order.", "Without a U, r²SCAN can turn an insulating oxide or halide with moments into a metal."], "caution": "Some of these results are doubtful; see the notes after them.", "values": {"magnetic_order": "antiferromagnetic", "kind_of_order_is_decided_in_this_method": false, "net_moment_μB_per_formula_unit": 0.0, "site_moments_μB": {"Mn": [3.59, -3.59], "V": [1.32, -1.32]}, "list_of_orders": [{"order": "the ground state's order (spins opposed in all of the Mn–V pairs at 3.77 Å, none of the Mn–Mn pairs at 5.12 Å and all of the Mn–V pairs at 5.12 Å)", "energy_meV_per_magnetic_atom": -2.7}, {"order": "parallel spins", "energy_meV_per_magnetic_atom": 0}, {"order": "spins opposed in half of the Mn–V pairs at 3.77 Å, half of the Mn–Mn pairs at 5.12 Å and none of the Mn–V pairs at 5.12 Å", "energy_meV_per_magnetic_atom": 4.0}, {"order": "Mn opposed to V (spins opposed in all of the Mn–V pairs at 3.77 Å, none of the Mn–Mn pairs at 5.12 Å and all of the Mn–V pairs at 5.12 Å)", "energy_meV_per_magnetic_atom": 31}]}, "structure": {"cell": {"a": 5.114, "b": 5.394, "c": 7.205, "alpha": 70.27, "beta": 71.11, "gamma": 90.31}, "sites": [["Mg", "1a", 0, 0, 0], ["Mn", "1c", 0, 0.5, 0], ["V", "1f", 0.5, 0, 0.5], ["P", "2i", 0.3901, 0.6138, 0.2505], ["O", "2i", 0.1875, 0.6837, 0.126], ["O", "2i", 0.306, 0.3023, 0.9109], ["O", "2i", 0.3411, 0.3176, 0.3714], ["O", "2i", 0.3439, 0.7868, 0.385], ["F", "2i", 0.1546, 0.8904, 0.7527]], "relaxed_in": "r²SCAN", "starting_structure": "a calculated one from the Materials Project"}, "ground_state": {"method": "r²SCAN", "program": "dft", "energy_above_hull_meV_per_atom": 44}, "notes_on_the_results": {"notes": ["By their coarse meshes of k-points, the list's energies can be several meV off.", "Learned potentials relaxed some other structures of this formula and put them higher, and DFT didn't calculate them, so one may still be lower.", "The magnetic order is undecided, since the lowest states are too close to rank with confidence. One of them has a net moment of 6.0 μB per formula unit, and the values are for another. Spins are opposed in all of the Mn–V pairs at 3.77 Å and in none of the Mn–Mn pairs at 5.11 Å. The spins form alternating (0 1 −1) layers, 3.4 Å apart.", "This is the lowest state found from 15 collinear starts. The list's distances and energies, per Mn or V atom, are from rougher runs with fewer k-points, on the structure relaxed from parallel spins. With the two compared states relaxed and with the full k-points, this state lies 3.5 meV per Mn or V atom below parallel spins. The list leaves out further states, from +4.4 up.", "The ground state's Fermi level lies about 0.4 eV above a gap of about 1.0 eV, with 4 electrons between them for every 30 atoms, and about 0.4 eV below a gap of about 0.5 eV, with 2 holes between them for every 30 atoms."]}}